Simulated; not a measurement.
{"reaction": "SiI(NMe2)3 → SiI(NMe2)2 + NMe2", "what": "Loss of NMe2 from tris(dimethylamino)iodosilane as a radical, in the gas", "ligands": {"NMe2": "dimethylamido"}, "about": "Each species is calculated as one uncharged molecule in vacuum, in its lowest form found, whatever its form in a real solid, liquid or vapour. Molecules are chosen to fill series, and some have never been made.", "series": ["Loss of NMe2 from MI(NMe2)3 as a radical, in the gas", "Loss of X from SiIX3 as a radical, in the gas", "Loss of NMe2 from Si(NMe2)3Z as a radical, in the gas"], "method": {"program": "The DFT code, in Gaussian basis sets, with all electrons and scalar relativity (X2C).", "structures": "Shapes, conformers and spins were searched with the learned potential OrbMol-v2. The lowest few of each spin were then relaxed in PBE0-D3(BJ), which also gave the harmonic vibrations. That used x2c-TZVPPall on C and H, and the energies' basis on other atoms.", "energies": "Single points on those structures, each with a search for lower electronic states, in x2c-TZVPPall (quadruple zeta from K on) with added diffuse functions, and with no counterpoise correction. Open shells are unrestricted, and so is a singlet where that lowers it. Each species has the spin that is lowest in ωB97M-V, which is the main method. ωB97M(2) is a double hybrid.", "CCSD(T)": "On restricted Hartree–Fock orbitals, in x2c-TZVPPall, plus MP2's change on going to x2c-QZVPPall with added diffuse functions. Hf to Hg instead have cc-pwCVTZ-PP and cc-pwCVQZ-PP, with core potentials. The valence is correlated, with any shells just under it, and the rest is frozen. It isn't extrapolated to a complete basis.", "thermal_terms": "An ideal gas at 1 bar, of rigid rotors with PBE0-D3(BJ)'s unscaled harmonic vibrations. The entropy of modes under about 100 cm⁻¹ is damped by Grimme's formula. Only one conformer counts, so entropies and free energies of floppy molecules are rough. All the methods share these terms, and the spin–orbit shift.", "charges_and_bond_orders": "Intrinsic charges and spin populations come from the DFT code's own form of intrinsic atomic orbitals, and bond orders are Wiberg–Mayer indices in similar orbitals.", "spin_orbit_coupling": "Its shift is that of self-consistent two-component PBE0, in a triple-zeta basis with spin–orbit core potentials on heavy atoms. A light degenerate radical has its first-order lowering instead, and a free F, Cl or Br atom has its hydride's shift plus that lowering (an atom's from the DFT code's built-in PBE atom)."}, "check_against_measurements": "This reaction counts as unchecked, as the check had too few cases like it. On 36 measured main-group bond enthalpies (nearly all to H, halogens or alkyls, and none of them to Ga or In), ωB97M-V is off by a mean of 10 kJ/mol (3.1%), and passes the marks that were set beforehand.", "check_of_the_search": "Of 139 random reactions that were searched again, with 2.5 times the effort and other random starts, 0 of 263 species and 2 of 32 saddles came out over 4 kJ/mol lower. The largest fall in a barrier was 41 kJ/mol (13%). The reaction enthalpies moved by a mean of 0.1 kJ/mol (0.04%). That leaves out 1 whose repeat hadn't ended.", "products_less_reactants": {"enthalpy_at_298_K_kJ_per_mol": {"ωB97M-V": 404.7, "PBE0-D3(BJ)": 375.4, "r²SCAN-D4": 358.0, "ωB97M(2)": 405.5, "CCSD(T)": 402.2}, "agreement": "The 5 values agree on its sign. They span 48 kJ/mol, or 12% of ωB97M-V's.", "its_parts_kJ_per_mol": {"ωB97M-V electronic energy": 419.7, "spin–orbit shift": -0.6, "PBE0-D3(BJ) zero-point energy": -16.5, "heating to 298 K": 2.1}, "PBE0-D3(BJ)_entropy_at_298_K_J_per_mol_K": 205, "ωB97M-V_Gibbs_energy_at_1_bar_kJ_per_mol": {"298 K": 344, "500 K": 301, "700 K": 260}, "D3(BJ)_dispersion's_part_of_PBE0's_value_kJ_per_mol": 23.4}, "the_broken_bond_in_PBE0-D3(BJ)": {"ligand": "NMe2", "distances_Å": {"Si–N": 1.702}, "bond_order": 0.86, "relaxed_force_constant_N_per_m": 428, "ligand's_intrinsic_charge_e": -0.32, "ligand's_Bader_charge_e": -0.77, "electronic_energy_to_part_the_unrelaxed_fragments_kJ_per_mol": 400, "their_relaxation_afterwards_kJ_per_mol": {"the rest": -9, "the ligand": -2}}, "ceilings_on_the_rate": {"method": "A rough ceiling, as no path was searched: the equilibrium constant, times the rate at which the two products would rejoin if every collision of hard spheres 5 Å across did so, and at most kT/h. A barrier to rejoining, a change of spin or the need to line up makes the real rate lower, perhaps by powers of ten. It's the forward rate alone, in the high-pressure limit, so a small molecule at a reactor's pressure can be far slower, and a surface far faster. The rates aren't checked against measurements, and an error of 10 kJ/mol changes one 8-fold at 300 °C. The methods share their entropies, whose error can be tenfold too, and isn't in the spread.", "200 °C": {"log10_of_the_rate_per_s": {"ωB97M-V": -24.1, "PBE0-D3(BJ)": -20.8, "r²SCAN-D4": -18.9, "ωB97M(2)": -24.2, "CCSD(T)": -23.8}, "spread_across_methods_in_powers_of_ten": 5.2, "in_ωB97M-V": {"set_by": "the products' parting", "ΔH_kJ_per_mol": 404, "log10_of_the_prefactor_of_exp(−ΔH/RT)_per_s": 20.5}}, "300 °C": {"log10_of_the_rate_per_s": {"ωB97M-V": -16.3, "PBE0-D3(BJ)": -13.6, "r²SCAN-D4": -12.0, "ωB97M(2)": -16.4, "CCSD(T)": -16.1}, "spread_across_methods_in_powers_of_ten": 4.3, "in_ωB97M-V": {"set_by": "the products' parting", "ΔH_kJ_per_mol": 403, "log10_of_the_prefactor_of_exp(−ΔH/RT)_per_s": 20.4}}, "400 °C": {"log10_of_the_rate_per_s": {"ωB97M-V": -10.9, "PBE0-D3(BJ)": -8.6, "r²SCAN-D4": -7.2, "ωB97M(2)": -10.9, "CCSD(T)": -10.7}, "spread_across_methods_in_powers_of_ten": 3.7, "in_ωB97M-V": {"set_by": "the products' parting", "ΔH_kJ_per_mol": 402, "log10_of_the_prefactor_of_exp(−ΔH/RT)_per_s": 20.3}}}, "species": [{"species": "SiI(NMe2)3", "name": "tris(dimethylamino)iodosilane", "formula": "C6H18IN3Si", "spin": "singlet", "starts_relaxed": {"by the learned potential": 32, "by DFT, until clearly higher": 2}, "in_PBE0-D3(BJ)": {"bonds_to_the_centre": [{"ligand": "I", "count": 1, "distances_Å": {"Si–I": 2.524}, "bond_order": 0.76, "relaxed_force_constant_N_per_m": 125, "ligand's_intrinsic_charge_e": -0.33}, {"ligand": "NMe2", "count": 3, "distances_Å": {"Si–N": 1.702}, "bond_order": 0.86, "relaxed_force_constant_N_per_m": 428, "ligand's_intrinsic_charge_e": -0.32}], "angles_degrees": {"I–Si–N": [107], "N–Si–N": [111, 112]}, "centre's_charge_e": {"intrinsic": 1.29, "Bader": 2.97}, "dipole_moment_D": 3.02, "highest_filled_level_eV": -6.42, "orbital_gap_eV": 6.1, "zero_point_energy_kJ_per_mol": 657.3, "entropy_at_298_K_J_per_mol_K": 542, "strongest_harmonic_infrared_bands_[cm⁻¹,km/mol]": [[1030, 441], [1242, 136], [1340, 179], [2993, 365], [3036, 214]], "atoms_Å": "Si 0.000 0.000 0.000; I 1.255 1.968 -0.960; C -0.029 1.306 2.409; N -0.756 0.536 1.427; C -2.187 0.588 1.596; H 1.046 1.237 2.238; H -0.236 0.935 3.420; H -0.300 2.369 2.374; H -2.570 1.614 1.525; H -2.679 -0.017 0.837; H -2.472 0.196 2.580; C -1.948 0.443 -1.889; N -1.121 -0.500 -1.176; C -1.208 -1.847 -1.681; H -3.006 0.160 -1.827; H -1.674 0.495 -2.950; H -1.840 1.445 -1.473; H -0.570 -2.511 -1.100; H -2.238 -2.221 -1.616; H -0.902 -1.904 -2.734; C 1.431 -1.722 1.642; N 1.139 -1.221 0.323; C 2.117 -1.594 -0.671; H 1.490 -2.817 1.632; H 2.390 -1.344 2.021; H 0.646 -1.433 2.339; H 1.845 -1.196 -1.649; H 3.114 -1.210 -0.424; H 2.185 -2.685 -0.756"}}, {"species": "SiI(NMe2)2", "name": "bis(dimethylamido)iodosilicon", "formula": "C4H12IN2Si", "spin": "doublet", "⟨S²⟩_in_ωB97M-V": 0.754, "starts_relaxed": {"by the learned potential": 32, "by DFT, until clearly higher": 1}, "in_PBE0-D3(BJ)": {"bonds_to_the_centre": [{"ligand": "I", "count": 1, "distances_Å": {"Si–I": 2.516}, "bond_order": 0.9, "relaxed_force_constant_N_per_m": 123, "ligand's_intrinsic_charge_e": -0.24}, {"ligand": "NMe2", "count": 2, "distances_Å": {"Si–N": 1.711}, "bond_order": 0.93, "relaxed_force_constant_N_per_m": 409, "ligand's_intrinsic_charge_e": -0.31}], "angles_degrees": {"I–Si–N": [108, 112], "N–Si–N": [108]}, "centre's_charge_e": {"intrinsic": 0.82, "Bader": 2.04}, "centre's_intrinsic_spin_population": 0.65, "dipole_moment_D": 3.07, "highest_filled_level_eV": -5.39, "orbital_gap_eV": 3.15, "zero_point_energy_kJ_per_mol": 438.0, "entropy_at_298_K_J_per_mol_K": 468, "strongest_harmonic_infrared_bands_[cm⁻¹,km/mol]": [[1017, 300], [1321, 84], [3000, 215], [3006, 118], [3047, 134]], "atoms_Å": "Si 0.000 0.000 0.000; I -1.113 1.039 2.003; C -0.637 1.564 -2.150; N 0.375 1.156 -1.203; C 1.452 2.112 -1.067; H -0.211 1.659 -3.155; H -1.438 0.823 -2.193; H -1.082 2.530 -1.880; H 1.073 3.097 -0.764; H 2.164 1.780 -0.313; H 1.985 2.233 -2.016; C 1.668 -1.347 1.799; N 1.477 -0.705 0.520; C 2.517 -1.031 -0.432; H 0.860 -1.093 2.483; H 1.709 -2.438 1.698; H 2.610 -1.016 2.251; H 2.609 -2.116 -0.565; H 2.305 -0.582 -1.401; H 3.486 -0.655 -0.082"}}, {"species": "NMe2", "name": "dimethylaminyl radical", "formula": "C2H6N", "smiles": "C[N]C", "spin": "doublet", "⟨S²⟩_in_ωB97M-V": 0.754}], "run_times": ["search over shapes, conformers and spins, with the learned potential OrbMol-v2, 3 runs (9 to 29 atoms): 11 to 180 s each on 4 vCPUs (AMD EPYC).", "PBE0-D3(BJ) relaxations and vibrations, in the DFT code (29 atoms): 406 s on 16 vCPUs (AMD EPYC).", "single points in four functionals, with PBE0's charges and bond orders, in the DFT code (29 atoms): 182 s on 16 vCPUs (AMD EPYC).", "PBE0-D3(BJ) relaxations and vibrations, in the DFT code (20 atoms): 363 s on 8 vCPUs (AMD EPYC).", "single points in four functionals, with PBE0's charges and bond orders, in the DFT code (20 atoms): 137 s on 8 vCPUs (AMD EPYC).", "PBE0-D3(BJ) relaxations and vibrations, in the DFT code (9 atoms): 16 s on 4 vCPUs (AMD EPYC).", "single points in four functionals, with PBE0's charges and bond orders, in the DFT code (9 atoms): 31 s on 4 vCPUs (AMD EPYC).", "PBE0 single points without and with spin–orbit coupling, in the DFT code, 2 runs (20 to 29 atoms): 46 to 88 s each on 8 vCPUs (AMD EPYC).", "CCSD(T) in a triple-zeta basis, and MP2 in a quadruple-zeta one, in the DFT code, 2 runs (20 to 29 atoms): 54 to 58 s each on one H200.", "PBE0 single points without and with spin–orbit coupling, in the DFT code (9 atoms): 23 s on 4 vCPUs (AMD EPYC).", "CCSD(T) in a triple-zeta basis, and MP2 in a quadruple-zeta one, in the DFT code (9 atoms): 28 s on 8 vCPUs (AMD EPYC).", "PBE0-D3(BJ) single points of the two unrelaxed fragments, in the DFT code (20 atoms): 11 s on 8 vCPUs (AMD EPYC)."]}